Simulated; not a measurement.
{"step": "AlH(CH3)2* → AlH(CH3)* + CH3*", "face": "IrAl(110)", "about": "Part of a network of reactions for the thermal atomic layer deposition of IrAl on itself. The slab was cut from the crystal at rev-vdW-DF2's lattice (a = 3.006 Å), and is 6.5 Å thick, with its lowest 50% of atoms held and Al and Ir outermost. In rev-vdW-DF2 it had the lowest surface energy, by only 1 to 3%, of 8 endings of 5 low-index faces that aren't polar, each in its smallest cell, at chemical potentials midway between those of the film's equilibria with its two neighbouring solids. In rev-vdW-DF2's tests of this slab with Cl, CO and an adatom, a finer k-mesh than the energies' moved an energy of adsorption by up to 0.04 eV (2.2%), a wider cell (where the site was the same) by 0.02 eV (1.0%), and more held layers by 0.08 eV (4.1%), where the percentages are of those energies' mean size.", "method": "Plane-wave PAW DFT in our DFT code. rev-vdW-DF2 made the structures and vibrations, from starts that learned potentials proposed, and r²SCAN+rVV10, optB88-vdW and RPBE are single points on those structures. optB88-vdW is close kin to rev-vdW-DF2, so their agreement shows little, and RPBE has no dispersion, so it binds large fragments too weakly. A star marks what is adsorbed. Each fragment is alone in its cell on a clean face, where a film that grows is crowded and rough. Energies are electronic, with no zero-point energy unless they say so. The slab is Al32Ir32, with its lowest 32 atoms held, in a cell of 1.02 nm² by 25 Å, with a dipole correction. Its k-mesh is 2×2 shifted for structures and 3×3 for energies, which are extrapolated from a Gaussian smearing of 0.2 eV. Each energy had a search for lower electronic states. rev-vdW-DF2's also tested for a magnet, and the other methods have spin only where it found one. Wavenumbers are with the slab held still, so by the reduced mass the stretch of a bond to one of its atoms is too low, by up to about half where that atom is much the lighter. Reactants and products are each at their lowest found, and apart, from runs that aren't among those timed here. For a metal complex that any cycle doses, a whole silane, H2, O2, O3 and N2O, that is only among the forms in which it lands from the gas. Free molecules and solids were relaxed in rev-vdW-DF2 too, in cells and meshes of their own, and each method has one cutoff for them and the slab. Atoms count as bonded within 1.22 times the sum of their covalent radii plus 0.1 Å, and hollows of different stacking aren't told apart.", "search": "The learned potential PET-MAD began 18 scans and 40 guesses with the bonds half made, and refined the lowest, which it also tried at 24 other places. Another learned potential climbed from 32 copies of the lowest tops. A second search began from a low pose of AlH(CH3)2* that DFT had relaxed, and DFT also tried pulling that apart. DFT tried 4 of the lowest paths, and a lower one may exist. Moves between sites and conformers are taken to be faster than the step. One calculator jumped between all these structures, which is the likely cause of any warning on its trajectory's energy.", "known_errors": ["Against 15 barriers of small molecules on Ru, Rh, Ir and NiAl, derived from measurements (three are those of functionals that match molecular beams, one of them RPBE), the mean absolute error was 0.41 eV (46% of the mean size) in rev-vdW-DF2, 0.50 (55%) in r²SCAN+rVV10, 0.35 (39%) in optB88-vdW and 0.16 (18%) in RPBE. On average rev-vdW-DF2 put the 7 from the gas 0.56 eV (77%) too low, the 5 splittings on the surface 0.29 eV (31%) too low and the 3 recombinations 0.28 eV (22%) too high. In rev-vdW-DF2, 29 differences between them of over 0.2 eV (0.87 on average) were 58% off, and 86% had the right sign. So rev-vdW-DF2 missed our pass mark (0.2 eV and 25%, with differences under 50% off and 85% right in sign). RPBE met it. Trends between faces are barely tested. No measured case had a halogen, a precursor or a large ligand, or was on Mo or a silicide.", "In all 26 whole reactions that were checked against tabulated enthalpies (of metal halides, carbonyls and RuO₄), all four methods put the way from the gaseous precursor to the film too far uphill, by a mean 1.6 to 1.9 eV a molecule (47% to 57% of the mean size). Their spread doesn't show this error, and how it's shared among the steps is unknown.", "A random 162 steps were searched again on PET-MAD alone, about three times as hard and from another seed. In rev-vdW-DF2 its top was over 0.1 eV lower (about 14% of a typical barrier) in 24, and that much higher in 11. Only 10 of the lower ones were converged saddles that lead to the products, and those were at most 0.5 eV lower.", "As a test of the program alone, VASP made r²SCAN+rVV10 single points on the same structures for 1099 steps of smaller fragments without spin. Its barriers differed from our DFT code's by a mean 0.004 eV (0.6% of their mean size), and by at most 0.03."], "outcome": "The top is a saddle that was converged on DFT's forces, with a negative curvature along its mode. DFT relaxations from its two sides gave the structures before and after it. Those could stop at 0.05 eV/Å, so either may be a shelf and no true minimum.", "top_above_the_reactants_eV": {"rev-vdW-DF2": 0.36, "r²SCAN+rVV10": 0.28, "optB88-vdW": 0.42, "RPBE": 0.5, "range": "0.22 eV, 56% of their mean size (0.14 eV without RPBE)"}, "top_above_the_free_molecule_eV": {"rev-vdW-DF2": -2.49, "r²SCAN+rVV10": -2.95, "optB88-vdW": -2.36, "RPBE": -1.63, "range": "1.32 eV, 56% of their mean size (0.59 eV without RPBE)", "signs": "agree"}, "reaction_energy_eV": {"rev-vdW-DF2": -0.35, "r²SCAN+rVV10": -0.43, "optB88-vdW": -0.26, "RPBE": -0.32, "range": "0.17 eV, 50% of their mean size (0.17 eV without RPBE)", "signs": "agree"}, "rates": {"about": "By transition-state theory, at kT/h over the highest in free energy of the top and the two sides, with no tunnelling, diffusion or count of equivalent paths. Where two fragments meet, a constant is per site, and is to be multiplied by both coverages. The adsorbate's atoms vibrate harmonically on a rigid slab, with imaginary modes and those under 50 cm⁻¹ raised to that, which understates the entropy of what is loosely bound.", "°C": [200, 300, 400], "forward": {"rev-vdW-DF2_zero_point_change_to_the_top_eV": -0.01, "rev-vdW-DF2_prefactor_over_the_top_at_300_°C_per_s": "5.6e+11", "log10_rate_constant_per_s": {"rev-vdW-DF2": [8.0, 8.6, 9.1], "r²SCAN+rVV10": [8.9, 9.4, 9.7], "optB88-vdW": [7.4, 8.1, 8.7], "RPBE": [6.5, 7.4, 8.1], "range": [2.4, 2.0, 1.6], "range_without_RPBE": [1.5, 1.3, 1.0]}}, "backward": {"rev-vdW-DF2_zero_point_change_to_the_top_eV": -0.04, "rev-vdW-DF2_prefactor_over_the_top_at_300_°C_per_s": "2.3e+11", "log10_rate_constant_per_s": {"rev-vdW-DF2": [4.2, 5.5, 6.3], "r²SCAN+rVV10": [4.3, 5.5, 6.4], "optB88-vdW": [4.6, 5.7, 6.6], "RPBE": [2.9, 4.4, 5.4], "range": [1.7, 1.3, 1.2], "range_without_RPBE": [0.4, 0.2, 0.3]}}, "from_the_gas": {"about": "Of an ideal gas that is trapped at every collision, and then either leaves or takes this step, on 15 sites a nm².", "collisions_per_site_and_s_at_10_Pa": [11000.0, 9600.0, 8900.0], "log10_chance_per_collision": {"rev-vdW-DF2": [0.0, 0.0, 0.0], "r²SCAN+rVV10": [0.0, 0.0, 0.0], "optB88-vdW": [0.0, 0.0, 0.0], "RPBE": [0.0, 0.0, 0.0], "range": [0.0, 0.0, 0.0], "range_without_RPBE": [0.0, 0.0, 0.0]}}}, "in_rev-vdW-DF2": {"apart": {"AlH(CH3)2*": "Al to 2 Al and 2 Ir; H to 1 Ir", "AlH(CH3)*": "Al to 2 Al and 2 Ir; H to 1 Ir", "CH3*": "C to 1 Ir"}, "along_the_path": {"before": {"eV_against_the_top_on_the_structures_mesh": -0.4, "parting_Al1–C2_Å": 1.99, "bonded": "Al to 2 Al and 2 Ir; H to 1 Ir"}, "top": {"eV_against_the_top_on_the_structures_mesh": 0.0, "parting_Al1–C2_Å": 2.71, "bonded": "Al to 2 Al and 2 Ir; C to 1 Al; H to 1 Ir"}, "after": {"eV_against_the_top_on_the_structures_mesh": -0.72, "parting_Al1–C2_Å": 4.28, "bonded": "Al to 2 Al and 2 Ir; C to 1 Ir; H to 1 Ir"}}, "at_the_top": {"bonds_to_the_slab_Å": {"Al1–Ir(s)": [2.42, 2.56], "Al1–Al(s)": [2.73, 3.01], "C2–Al(s)": [2.1], "H10–Ir(s)": [1.64]}, "own_bonds_Å": {"Al1–C6": 1.95}, "bader_charge_e": 0.44, "bader_charges_e": {"Al1": 2.06, "C2": -0.69, "C6": -0.73}, "work_function_eV": {"clean": 5.22, "with_it": 4.7}, "d_band_centre_of_the_bonded_atoms_when_clean_eV": -1.69, "largest_move_of_a_slab_atom_Å": 0.17, "wavenumbers_cm-1": "164i 70 94 103 128 176 192 215 269 311 375 497 604 645 649 662 672 1178 1179 1341 1362 1396 1399 1954 2739 2897 2933 2995 3010 3020", "structure_Å": "Al1 0.00 0.00 1.83; C2 1.90 -1.92 2.06; H3 2.72 -1.36 2.54; H4 2.25 -2.99 2.03; H5 1.03 -1.98 2.75; C6 -0.29 0.21 3.75; H7 0.63 0.51 4.27; H8 -0.67 -0.71 4.23; H9 -1.04 1.01 3.92; H10 -1.03 -1.76 1.47; Al(s) -1.97 1.24 -0.08; Al(s) 1.66 -1.27 0.08; Ir(s) 0.68 1.19 -0.17; Ir(s) -1.12 -1.26 -0.09"}}, "doubts": ["Some of these results are doubtful; see the notes after them."], "notes_on_the_results": {"doubts": ["AlH(CH3)2* is 0.72 eV higher in rev-vdW-DF2 in the lowest pose found with no bond past the usual limit.", "AlH(CH3)* is 0.80 eV higher in rev-vdW-DF2 in the lowest pose found with no bond past the usual limit.", "On PET-MAD the molecule broke as it landed in 61 of 112 tries, so it probably also has a faster way to split than this one."]}, "run_times": ["a search for a fragment's poses with the learned potential PET-MAD (74 atoms): 542 s on 16 vCPUs (AMD EPYC).", "a search for a step's saddles with the learned potential PET-MAD, 2 runs (74 atoms): 531 to 915 s each on 16 vCPUs (AMD EPYC).", "rev-vdW-DF2 search for a saddle and its ends in our DFT code, with the learned potential PET-MAD choosing the steps, 3 runs (74 atoms): 470 to 4,303 s each on 16 vCPUs (AMD EPYC, Intel Xeon).", "rev-vdW-DF2 relaxation of a slab in our DFT code (64 atoms): 18 s on 16 vCPUs (AMD EPYC).", "rev-vdW-DF2 single point on a slab in our DFT code, with a search for lower electronic states, 3 runs (64 to 74 atoms): 13 to 518 s each on 16 vCPUs (AMD EPYC, Intel Xeon).", "r²SCAN+rVV10 single point on a slab in our DFT code, with a search for lower electronic states, 2 runs (64 to 74 atoms): 79 to 99 s each on 16 vCPUs (AMD EPYC).", "optB88-vdW single point on a slab in our DFT code, with a search for lower electronic states, 2 runs (64 to 74 atoms): 30 to 42 s each on 16 vCPUs (AMD EPYC).", "RPBE single point on a slab in our DFT code, with a search for lower electronic states, 2 runs (64 to 74 atoms): 19 to 29 s each on 16 vCPUs (AMD EPYC).", "searches for saddles and their ends with a learned potential, and not DFT (74 atoms): 19 s on one shared H100.", "rev-vdW-DF2 force constants of an adsorbate by finite differences in our DFT code, 2 runs (74 atoms): 267 to 429 s each on 16 vCPUs (AMD EPYC, Intel Xeon)."]}